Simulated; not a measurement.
{"formula": "Na3B3O5(OH)2", "space_group": "Pnma", "property": "refractive index and optical absorption", "method": {"name": "r²SCAN by independent particles, moved to HSE06's gap, without excitons, local fields, phonons or spin–orbit coupling", "program": "dft", "known_error": "In our tests on 54 crystals with direct gaps over 1.2 eV, it missed the refractive index measured below the gap by 3% on average, while Abbe numbers were about a quarter too high, and absorption near the edge was often only half the measured."}, "notes": ["The onsets share the error of HSE06's gap. In our tests on 19 crystals other than halides to which it gave over 6 eV, HSE06 missed the measured gap, mostly an edge of absorption, by 0.65 eV on average, and was usually too narrow.", "The remaining notes are on the crystal's structure and ground state.", "The gap in r²SCAN is typically 20 to 30% too narrow, by our tests."], "structure": {"cell": {"a": 8.862, "b": 7.11, "c": 9.53}, "sites": [["Na", "4c", 0.0368, 0.25, 0.1696], ["Na", "8d", 0.2285, 0.5022, 0.8031], ["H", "8d", 0.0844, 0.6208, 0.1081], ["B", "4c", 0.1773, 0.25, 0.5196], ["B", "4c", 0.4047, 0.25, 0.0426], ["B", "4c", 0.4857, 0.25, 0.7845], ["O", "4c", 0.061, 0.25, 0.4201], ["O", "4c", 0.1395, 0.25, 0.6597], ["O", "4c", 0.3008, 0.25, 0.1421], ["O", "4c", 0.3211, 0.25, 0.4755], ["O", "4c", 0.3733, 0.25, 0.8994], ["O", "8d", 0.0338, 0.5806, 0.195]], "relaxed_in": "r²SCAN", "starting_structure": "a measured one from the Crystallography Open Database"}, "values": {"refractive_index_at_long_wavelengths": 1.51, "electronic_permittivity": 2.28, "refractive_index_at_589_nm": 1.52, "refractive_index_at_589_nm_by_polarisation": {"along a": 1.54, "along b": 1.47, "along c": 1.55}, "birefringence_at_long_wavelengths": 0.072, "birefringence_at_589_nm": 0.074, "abbe_number": 76, "onset_of_direct_absorption_at_1_per_μm_eV": 6.77, "onset_above_band_gap_eV": 0.36, "onset_of_direct_absorption_at_10_per_μm_eV": 8.21, "direct_absorption_at_589_nm_per_μm": 0, "efficiency_of_an_ideal_solar_cell_0.5_μm_thick_by_direct_absorption_percent": 0.0}, "ground_state": {"method": "r²SCAN", "program": "dft", "energy_above_hull_meV_per_atom": 0, "magnetic_order": "none"}, "notes_on_the_results": {"notes": ["Every transition is moved up by 1.20 eV, which makes the least direct gap 6.46 eV, as in HSE06. The band gap in HSE06 is 6.41 eV, and without phonons nothing is absorbed between the two.", "The transition across r²SCAN's least direct gap, at Γ, is weak: its Kane energy 2|p|²/m is 0.20 eV, as a mean over polarisations (0.59 along a, 0.00 along b and 0.00 along c). That is summed over the 2 transitions within about 0.03 eV of the lowest. The first transition at that point whose mean Kane energy is 1 eV or more lies 0.93 eV higher.", "Direct absorption that is under 1 per μm, but can still matter in a thick piece, begins at the least direct gap of 6.46 eV.", "Some polarisation reaches 1 per μm at 6.61 eV, and at 7.22 eV all of them do, a spread of 0.61 eV. By axis, it is first reached at 6.61 eV along a, 7.22 eV along b and 6.73 eV along c.", "Up to 13 eV, the mean ε₂, smoothed by 0.1 eV, has a peak of 2.1 at 9.6 eV."]}, "run_times": {"this_property": ["HSE06 single point with band energies (60 atoms, 12 k-points, bands at 6 k-points): 39 s on 16 vCPUs (AMD EPYC).", "r²SCAN single point with independent-particle optics (60 atoms, 36 k-points, 305 bands, k·p interpolation between the k-points): 55 s on 16 vCPUs (AMD EPYC).", "r²SCAN single point with independent-particle optics (60 atoms, 36 k-points, 1 k-point for the optics, 98 empty bands): 25 s on 16 vCPUs (AMD EPYC).", "Together these used 32 vCPU-minutes."]}}